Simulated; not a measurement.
{"series": "the passivants of one O vacancy (at O91, a vacancy of O) in a stack of amorphous HfO₂ on amorphous In₂O₃, by the passivant", "what_changes": "the passivant", "about": "These values are gathered from the members' own records, and the series may have further members that aren't given here. A pair of members is compared in the methods that have both. The methods disagree on it if two put it in opposite orders, each by more than any stated margin, and it's otherwise too close to tell if one is within that margin. Signs are counted likewise. A percentage is null where the mean size is within the margin. Agreement between methods doesn't show that they're right.", "quantities": [{"quantity": "the binding energy against the free atoms or radicals, in eV, with the Fermi level at mid-gap in amorphous In₂O₃"}, {"quantity": "the energy that passivation takes up, in eV, with atoms exchanged with their elements and the Fermi level at mid-gap in amorphous In₂O₃"}, {"quantity": "the level +6/+5 with the passivant, in eV over the valence edge of amorphous In₂O₃", "methods_and_checks": ["Plane-wave PAW DFT, with waves that fade out about a cutoff of 510 eV and end at 561, the one k-point (¼, ¼, ¼) and 0.01 eV of Gaussian smearing. The meta-GGA r²SCAN and the screened hybrid HSE06 each relaxed all the atoms, at a fixed lattice. The learned potential PET-MAD proposed the forms. Each defect is in its lowest held charge, and a group such as OH is whole unless a note says otherwise. A layer's band edges are calculated apart, in the same functional on a k-mesh, and lined up by the potential at its inner atoms. They are the bulk material's, and lack a thin layer's confinement, though a monolayer's are those of the lone sheet. A crystal's have r²SCAN's shift from spin–orbit coupling, which nothing else has, and a glass's lie in the tails of its bands. Against 10 measured activation energies of H₂'s reaction with dangling bonds and of the H's loss, with zero-point terms, HSE06 was 0.35 eV off on average (16% of their size). That missed our marks, but beat predicting no change between like cases. The others' mean misses were: HISS 0.36 eV (17%), r²SCAN 0.39 eV (18%). At the Si and Ge of a channel, its barriers counted from H₂ in the gas were on average 0.33 eV too low (21%), and its energies to free an H atom 0.48 eV too high (18%). Some of the measured barriers count from H₂ dissolved in the oxide, which could move that first error by 0.1 eV (6%) either way. Those are all in Si, SiGe, SiC or SiO₂, and no other material's, passivant's or step's energy was checked. r²SCAN's anharmonic X–H stretches were on average 2.6% from 12 measured ones, some of them on free surfaces. That failed our check, as it did no better between like cases than predicting no change. Against 10 measured levels of dangling bonds at Si and SiC under SiO₂, HSE06 was 0.58 eV off on average (28% of the gap). That failed our check, as it did no better between like cases than predicting no change. On Si its +1/0 levels were on average 0.31 eV too low (28%), and its 0/−1 levels 0.13 eV too high (12%). On SiC those of a C adatom over a second-layer C, which may not be the measured centre, were 2.01 eV too high (62%). Against 46 measured levels of main-group defects in bulk crystals, placed in the middle of such stacks' channels, HSE06 gave a value for 43, and was 0.13 eV off on average (7% of the gap). That missed our marks, but beat predicting no change between like cases. Against 24 measured levels of transition metals placed likewise, HSE06 was 0.18 eV off on average (13% of the gap). That passed our check. Against 9 measured levels in insulators, which are less surely assigned, HSE06 gave a value for 7, and was 0.54 eV off on average (8% of the insulator's calculated gap), mostly too low. That missed our marks, but beat predicting no change between like cases. Against 36 measured valence offsets at insulators, HSE06 was 0.73 eV off on average (36% of their size), mostly too low. That missed our marks, but beat predicting no change between like cases. HSE06's isotropic hyperfine couplings were a median of 22% from 9 measured ones. That missed our marks, but beat predicting no change between like cases."], "members": [{"member": "2 N in place of 2 O beside it", "note": "Bare: In r²SCAN charge +2 lies 0.89 eV lower, by its relaxation alone, once the defect has moved to a site nearby, which isn't counted here. With the passivant: In HSE06's charge +6 and +5 every held start rebonded, so that the defect left the site at which it was made, or spread into the glass. A level to a charge that stayed includes that rearrangement, which needn't be undone when the carrier returns. With the passivant: In r²SCAN charge +4 lies 1.67 eV lower, by its relaxation alone, once the defect has moved to a site nearby, which isn't counted here. With the passivant: In r²SCAN charge +3 lies 0.74 eV lower, by its relaxation alone, once the defect has moved to a site nearby, which isn't counted here. With the passivant: In charge +1 the atoms ended in different forms in HSE06 and r²SCAN, so part of their difference is one of structure. With the passivant: In HSE06 the far atoms' potential fits the model of charge +6 and +5 poorly, so its correction is less sure.", "HSE06": 1.37, "HISS": 1.72, "TASK": 0.81, "r²SCAN": 0.58}, {"member": "NH", "note": "In HSE06's charge +6 the group has come apart, as H252 has left it. In HSE06's charge +5 the group has come apart, as H252 has left it. In HSE06's charge +4 the group has come apart, as H252 has left it. Bare: In r²SCAN charge +2 lies 0.89 eV lower, by its relaxation alone, once the defect has moved to a site nearby, which isn't counted here. With the passivant: In r²SCAN charge +3 lies 0.42 eV lower, by its relaxation alone, once the defect has moved to a site nearby, which isn't counted here. With the passivant: In HSE06 these atoms have left their sites in the clean stack, by up to 2.6 Å: in charge +6, O57, O96, O122, O126 and O239; in charge +5 and +4, O57, O96, O115, O122, O126 and O239; in charge +3, In1 and O57. The energies and levels of such a charge include that rearrangement. With the passivant: In HSE06's charge +6, +5 and +4 the stack has rebonded well beyond the defect, and an atom over 5 Å away has moved by over 1 Å. Its energy and levels include that rearrangement. With the passivant: In HSE06 the far atoms' potential fits the model of charge +6 and +5 poorly, so its correction is less sure.", "HSE06": 1.53, "HISS": 1.97, "TASK": 0.95, "r²SCAN": 0.66}, {"member": "S", "note": "In HSE06 these two charges are never the lowest together. In HSE06's charge +6, +5 and +4 the passivated vacancy has moved or spread, by the test that the bare one has. Such a charge's energies and levels include that rearrangement. Bare: In r²SCAN charge +2 lies 0.89 eV lower, by its relaxation alone, once the defect has moved to a site nearby, which isn't counted here. With the passivant: In HSE06 these atoms have left their sites in the clean stack, by up to 2.8 Å: in charge +6, S251, O57, O97, O102 and O112; in charge +5 and +4, S251, In18, In44, O57, O97 and O112; in charge +3, In1. The energies and levels of such a charge include that rearrangement. With the passivant: In charge +5 the atoms ended in different forms in HSE06 and r²SCAN, so part of their difference is one of structure. With the passivant: In HSE06's charge +6, +5 and +4 the stack has rebonded well beyond the defect, and an atom over 5 Å away has moved by over 1 Å. Its energy and levels include that rearrangement. With the passivant: In HSE06 the far atoms' potential fits the model of charge +6 and +5 poorly, so its correction is less sure.", "HSE06": 3.03, "HISS": 3.85, "TASK": 1.71, "r²SCAN": 1.62}], "agreement": {"margin": 0.05, "HISS against HSE06": {"on_each_member's_sign": {"agree": 3, "disagree": 0}, "on_each_pair's_order": {"agree": 3, "disagree": 0}, "mean_difference": 0.537, "mean_absolute_difference_as_percent_of_the_mean_size": 27.2, "mean_absolute_difference_in_changes_between_members_as_percent_of_their_mean_size": 28.3}, "TASK against HSE06": {"on_each_member's_sign": {"agree": 3, "disagree": 0}, "on_each_pair's_order": {"agree": 3, "disagree": 0}, "mean_difference": -0.82, "mean_absolute_difference_as_percent_of_the_mean_size": 41.5, "mean_absolute_difference_in_changes_between_members_as_percent_of_their_mean_size": 45.8}, "r²SCAN against HSE06": {"on_each_member's_sign": {"agree": 3, "disagree": 0}, "on_each_pair's_order": {"agree": 3, "disagree": 0}, "mean_difference": -1.02, "mean_absolute_difference_as_percent_of_the_mean_size": 51.8, "mean_absolute_difference_in_changes_between_members_as_percent_of_their_mean_size": 37.3}}}, {"quantity": "the level +5/+4 with the passivant, in eV over the valence edge of amorphous In₂O₃", "methods_and_checks": ["Plane-wave PAW DFT, with waves that fade out about a cutoff of 510 eV and end at 561, the one k-point (¼, ¼, ¼) and 0.01 eV of Gaussian smearing. The meta-GGA r²SCAN and the screened hybrid HSE06 each relaxed all the atoms, at a fixed lattice. The learned potential PET-MAD proposed the forms. Each defect is in its lowest held charge, and a group such as OH is whole unless a note says otherwise. A layer's band edges are calculated apart, in the same functional on a k-mesh, and lined up by the potential at its inner atoms. They are the bulk material's, and lack a thin layer's confinement, though a monolayer's are those of the lone sheet. A crystal's have r²SCAN's shift from spin–orbit coupling, which nothing else has, and a glass's lie in the tails of its bands. Against 10 measured activation energies of H₂'s reaction with dangling bonds and of the H's loss, with zero-point terms, HSE06 was 0.35 eV off on average (16% of their size). That missed our marks, but beat predicting no change between like cases. The others' mean misses were: HISS 0.36 eV (17%), r²SCAN 0.39 eV (18%). At the Si and Ge of a channel, its barriers counted from H₂ in the gas were on average 0.33 eV too low (21%), and its energies to free an H atom 0.48 eV too high (18%). Some of the measured barriers count from H₂ dissolved in the oxide, which could move that first error by 0.1 eV (6%) either way. Those are all in Si, SiGe, SiC or SiO₂, and no other material's, passivant's or step's energy was checked. r²SCAN's anharmonic X–H stretches were on average 2.6% from 12 measured ones, some of them on free surfaces. That failed our check, as it did no better between like cases than predicting no change. Against 10 measured levels of dangling bonds at Si and SiC under SiO₂, HSE06 was 0.58 eV off on average (28% of the gap). That failed our check, as it did no better between like cases than predicting no change. On Si its +1/0 levels were on average 0.31 eV too low (28%), and its 0/−1 levels 0.13 eV too high (12%). On SiC those of a C adatom over a second-layer C, which may not be the measured centre, were 2.01 eV too high (62%). Against 46 measured levels of main-group defects in bulk crystals, placed in the middle of such stacks' channels, HSE06 gave a value for 43, and was 0.13 eV off on average (7% of the gap). That missed our marks, but beat predicting no change between like cases. Against 24 measured levels of transition metals placed likewise, HSE06 was 0.18 eV off on average (13% of the gap). That passed our check. Against 9 measured levels in insulators, which are less surely assigned, HSE06 gave a value for 7, and was 0.54 eV off on average (8% of the insulator's calculated gap), mostly too low. That missed our marks, but beat predicting no change between like cases. Against 36 measured valence offsets at insulators, HSE06 was 0.73 eV off on average (36% of their size), mostly too low. That missed our marks, but beat predicting no change between like cases. HSE06's isotropic hyperfine couplings were a median of 22% from 9 measured ones. That missed our marks, but beat predicting no change between like cases."], "members": [{"member": "2 N in place of 2 O beside it", "note": "In HSE06 these two charges are never the lowest together. Bare: In r²SCAN charge +2 lies 0.89 eV lower, by its relaxation alone, once the defect has moved to a site nearby, which isn't counted here. With the passivant: In HSE06's charge +6 and +5 every held start rebonded, so that the defect left the site at which it was made, or spread into the glass. A level to a charge that stayed includes that rearrangement, which needn't be undone when the carrier returns. With the passivant: In r²SCAN charge +4 lies 1.67 eV lower, by its relaxation alone, once the defect has moved to a site nearby, which isn't counted here. With the passivant: In r²SCAN charge +3 lies 0.74 eV lower, by its relaxation alone, once the defect has moved to a site nearby, which isn't counted here. With the passivant: In charge +1 the atoms ended in different forms in HSE06 and r²SCAN, so part of their difference is one of structure. With the passivant: In HSE06 the far atoms' potential fits the model of charge +6 and +5 poorly, so its correction is less sure.", "TASK": 2.09, "r²SCAN": 2.1}, {"member": "N", "note": "In HSE06's charge +5 the passivant has left the vacancy's neighbours, and bonds only to O90 and O126. The vacancy has itself moved or spread, so that charge's energies and levels include a rearrangement, which the bare defect's may lack. In HSE06's charge +4 and +3 the passivated vacancy has moved or spread, by the test that the bare one has. Such a charge's energies and levels include that rearrangement. Bare: In r²SCAN charge +2 lies 0.88 eV lower, by its relaxation alone, once the defect has moved to a site nearby, which isn't counted here. With the passivant: In HSE06 these atoms have left their sites in the clean stack, by up to 3.5 Å: in charge +5, In38, O57, O61, O79, O96 and O239; in charge +4 and +3, N251, In38, O57, O61, O79, O96 and O239; in charge +2, O57, O61, O96 and O239; in charge +1, O61, O96 and O239. The energies and levels of such a charge include that rearrangement. With the passivant: In charge +3 the atoms ended in different forms in HSE06 and r²SCAN, so part of their difference is one of structure. With the passivant: In HSE06's charge +5, +4, +3, +2 and +1 the stack has rebonded well beyond the defect, and an atom over 5 Å away has moved by over 1 Å. Its energy and levels include that rearrangement. With the passivant: In HSE06 the far atoms' potential fits the model of charge +5, +4 and +3 poorly, so its correction is less sure.", "HSE06": 1.56, "HISS": 1.96, "r²SCAN": 0.72}, {"member": "NH", "note": "In HSE06 these two charges are never the lowest together. In HSE06's charge +6 the group has come apart, as H252 has left it. In HSE06's charge +5 the group has come apart, as H252 has left it. In HSE06's charge +4 the group has come apart, as H252 has left it. Bare: In r²SCAN charge +2 lies 0.89 eV lower, by its relaxation alone, once the defect has moved to a site nearby, which isn't counted here. With the passivant: In r²SCAN charge +3 lies 0.42 eV lower, by its relaxation alone, once the defect has moved to a site nearby, which isn't counted here. With the passivant: In HSE06 these atoms have left their sites in the clean stack, by up to 2.6 Å: in charge +6, O57, O96, O122, O126 and O239; in charge +5 and +4, O57, O96, O115, O122, O126 and O239; in charge +3, In1 and O57. The energies and levels of such a charge include that rearrangement. With the passivant: In HSE06's charge +6, +5 and +4 the stack has rebonded well beyond the defect, and an atom over 5 Å away has moved by over 1 Å. Its energy and levels include that rearrangement. With the passivant: In HSE06 the far atoms' potential fits the model of charge +6 and +5 poorly, so its correction is less sure.", "HSE06": 2.36, "HISS": 3.0, "TASK": 1.72, "r²SCAN": 1.52}, {"member": "S", "note": "In HSE06 these two charges are never the lowest together. In HSE06's charge +6, +5 and +4 the passivated vacancy has moved or spread, by the test that the bare one has. Such a charge's energies and levels include that rearrangement. Bare: In r²SCAN charge +2 lies 0.89 eV lower, by its relaxation alone, once the defect has moved to a site nearby, which isn't counted here. With the passivant: In HSE06 these atoms have left their sites in the clean stack, by up to 2.8 Å: in charge +6, S251, O57, O97, O102 and O112; in charge +5 and +4, S251, In18, In44, O57, O97 and O112; in charge +3, In1. The energies and levels of such a charge include that rearrangement. With the passivant: In charge +5 the atoms ended in different forms in HSE06 and r²SCAN, so part of their difference is one of structure. With the passivant: In HSE06's charge +6, +5 and +4 the stack has rebonded well beyond the defect, and an atom over 5 Å away has moved by over 1 Å. Its energy and levels include that rearrangement. With the passivant: In HSE06 the far atoms' potential fits the model of charge +6 and +5 poorly, so its correction is less sure.", "HSE06": 0.68, "HISS": 1.17, "TASK": -0.01, "r²SCAN": 0.05}]}, {"quantity": "the level +4/+3 with the passivant, in eV over the valence edge of amorphous In₂O₃", "methods_and_checks": ["Plane-wave PAW DFT, with waves that fade out about a cutoff of 510 eV and end at 561, the one k-point (¼, ¼, ¼) and 0.01 eV of Gaussian smearing. The meta-GGA r²SCAN and the screened hybrid HSE06 each relaxed all the atoms, at a fixed lattice. The learned potential PET-MAD proposed the forms. Each defect is in its lowest held charge, and a group such as OH is whole unless a note says otherwise. A layer's band edges are calculated apart, in the same functional on a k-mesh, and lined up by the potential at its inner atoms. They are the bulk material's, and lack a thin layer's confinement, though a monolayer's are those of the lone sheet. A crystal's have r²SCAN's shift from spin–orbit coupling, which nothing else has, and a glass's lie in the tails of its bands. Against 10 measured activation energies of H₂'s reaction with dangling bonds and of the H's loss, with zero-point terms, HSE06 was 0.35 eV off on average (16% of their size). That missed our marks, but beat predicting no change between like cases. The others' mean misses were: HISS 0.36 eV (17%), r²SCAN 0.39 eV (18%). At the Si and Ge of a channel, its barriers counted from H₂ in the gas were on average 0.33 eV too low (21%), and its energies to free an H atom 0.48 eV too high (18%). Some of the measured barriers count from H₂ dissolved in the oxide, which could move that first error by 0.1 eV (6%) either way. Those are all in Si, SiGe, SiC or SiO₂, and no other material's, passivant's or step's energy was checked. r²SCAN's anharmonic X–H stretches were on average 2.6% from 12 measured ones, some of them on free surfaces. That failed our check, as it did no better between like cases than predicting no change. Against 10 measured levels of dangling bonds at Si and SiC under SiO₂, HSE06 was 0.58 eV off on average (28% of the gap). That failed our check, as it did no better between like cases than predicting no change. On Si its +1/0 levels were on average 0.31 eV too low (28%), and its 0/−1 levels 0.13 eV too high (12%). On SiC those of a C adatom over a second-layer C, which may not be the measured centre, were 2.01 eV too high (62%). Against 46 measured levels of main-group defects in bulk crystals, placed in the middle of such stacks' channels, HSE06 gave a value for 43, and was 0.13 eV off on average (7% of the gap). That missed our marks, but beat predicting no change between like cases. Against 24 measured levels of transition metals placed likewise, HSE06 was 0.18 eV off on average (13% of the gap). That passed our check. Against 9 measured levels in insulators, which are less surely assigned, HSE06 gave a value for 7, and was 0.54 eV off on average (8% of the insulator's calculated gap), mostly too low. That missed our marks, but beat predicting no change between like cases. Against 36 measured valence offsets at insulators, HSE06 was 0.73 eV off on average (36% of their size), mostly too low. That missed our marks, but beat predicting no change between like cases. HSE06's isotropic hyperfine couplings were a median of 22% from 9 measured ones. That missed our marks, but beat predicting no change between like cases."], "members": [{"member": "2 N in place of 2 O beside it", "note": "In HSE06 these two charges are never the lowest together. Bare: In r²SCAN charge +2 lies 0.89 eV lower, by its relaxation alone, once the defect has moved to a site nearby, which isn't counted here. With the passivant: In HSE06's charge +6 and +5 every held start rebonded, so that the defect left the site at which it was made, or spread into the glass. A level to a charge that stayed includes that rearrangement, which needn't be undone when the carrier returns. With the passivant: In r²SCAN charge +4 lies 1.67 eV lower, by its relaxation alone, once the defect has moved to a site nearby, which isn't counted here. With the passivant: In r²SCAN charge +3 lies 0.74 eV lower, by its relaxation alone, once the defect has moved to a site nearby, which isn't counted here. With the passivant: In charge +1 the atoms ended in different forms in HSE06 and r²SCAN, so part of their difference is one of structure. With the passivant: In HSE06 the far atoms' potential fits the model of charge +6 and +5 poorly, so its correction is less sure.", "HSE06": 1.74, "HISS": 2.33, "TASK": 0.79, "r²SCAN": 0.81}, {"member": "N", "note": "In HSE06's charge +5 the passivant has left the vacancy's neighbours, and bonds only to O90 and O126. The vacancy has itself moved or spread, so that charge's energies and levels include a rearrangement, which the bare defect's may lack. In HSE06's charge +4 and +3 the passivated vacancy has moved or spread, by the test that the bare one has. Such a charge's energies and levels include that rearrangement. Bare: In r²SCAN charge +2 lies 0.88 eV lower, by its relaxation alone, once the defect has moved to a site nearby, which isn't counted here. With the passivant: In HSE06 these atoms have left their sites in the clean stack, by up to 3.5 Å: in charge +5, In38, O57, O61, O79, O96 and O239; in charge +4 and +3, N251, In38, O57, O61, O79, O96 and O239; in charge +2, O57, O61, O96 and O239; in charge +1, O61, O96 and O239. The energies and levels of such a charge include that rearrangement. With the passivant: In charge +3 the atoms ended in different forms in HSE06 and r²SCAN, so part of their difference is one of structure. With the passivant: In HSE06's charge +5, +4, +3, +2 and +1 the stack has rebonded well beyond the defect, and an atom over 5 Å away has moved by over 1 Å. Its energy and levels include that rearrangement. With the passivant: In HSE06 the far atoms' potential fits the model of charge +5, +4 and +3 poorly, so its correction is less sure.", "HISS": 2.64, "TASK": 1.32}, {"member": "NH", "note": "In HSE06 these two charges are never the lowest together. In HSE06's charge +6 the group has come apart, as H252 has left it. In HSE06's charge +5 the group has come apart, as H252 has left it. In HSE06's charge +4 the group has come apart, as H252 has left it. Bare: In r²SCAN charge +2 lies 0.89 eV lower, by its relaxation alone, once the defect has moved to a site nearby, which isn't counted here. With the passivant: In r²SCAN charge +3 lies 0.42 eV lower, by its relaxation alone, once the defect has moved to a site nearby, which isn't counted here. With the passivant: In HSE06 these atoms have left their sites in the clean stack, by up to 2.6 Å: in charge +6, O57, O96, O122, O126 and O239; in charge +5 and +4, O57, O96, O115, O122, O126 and O239; in charge +3, In1 and O57. The energies and levels of such a charge include that rearrangement. With the passivant: In HSE06's charge +6, +5 and +4 the stack has rebonded well beyond the defect, and an atom over 5 Å away has moved by over 1 Å. Its energy and levels include that rearrangement. With the passivant: In HSE06 the far atoms' potential fits the model of charge +6 and +5 poorly, so its correction is less sure.", "HSE06": 2.73, "HISS": 3.33, "TASK": 1.74, "r²SCAN": 1.8}, {"member": "S", "note": "In HSE06 these two charges are never the lowest together. In HSE06's charge +6, +5 and +4 the passivated vacancy has moved or spread, by the test that the bare one has. Such a charge's energies and levels include that rearrangement. Bare: In r²SCAN charge +2 lies 0.89 eV lower, by its relaxation alone, once the defect has moved to a site nearby, which isn't counted here. With the passivant: In HSE06 these atoms have left their sites in the clean stack, by up to 2.8 Å: in charge +6, S251, O57, O97, O102 and O112; in charge +5 and +4, S251, In18, In44, O57, O97 and O112; in charge +3, In1. The energies and levels of such a charge include that rearrangement. With the passivant: In charge +5 the atoms ended in different forms in HSE06 and r²SCAN, so part of their difference is one of structure. With the passivant: In HSE06's charge +6, +5 and +4 the stack has rebonded well beyond the defect, and an atom over 5 Å away has moved by over 1 Å. Its energy and levels include that rearrangement. With the passivant: In HSE06 the far atoms' potential fits the model of charge +6 and +5 poorly, so its correction is less sure.", "HSE06": 3.4, "HISS": 4.02, "TASK": 2.47, "r²SCAN": 2.47}]}, {"quantity": "the level +3/+2 with the passivant, in eV over the valence edge of amorphous In₂O₃", "methods_and_checks": ["Plane-wave PAW DFT, with waves that fade out about a cutoff of 510 eV and end at 561, the one k-point (¼, ¼, ¼) and 0.01 eV of Gaussian smearing. The meta-GGA r²SCAN and the screened hybrid HSE06 each relaxed all the atoms, at a fixed lattice. The learned potential PET-MAD proposed the forms. Each defect is in its lowest held charge, and a group such as OH is whole unless a note says otherwise. A layer's band edges are calculated apart, in the same functional on a k-mesh, and lined up by the potential at its inner atoms. They are the bulk material's, and lack a thin layer's confinement, though a monolayer's are those of the lone sheet. A crystal's have r²SCAN's shift from spin–orbit coupling, which nothing else has, and a glass's lie in the tails of its bands. Against 10 measured activation energies of H₂'s reaction with dangling bonds and of the H's loss, with zero-point terms, HSE06 was 0.35 eV off on average (16% of their size). That missed our marks, but beat predicting no change between like cases. The others' mean misses were: HISS 0.36 eV (17%), r²SCAN 0.39 eV (18%). At the Si and Ge of a channel, its barriers counted from H₂ in the gas were on average 0.33 eV too low (21%), and its energies to free an H atom 0.48 eV too high (18%). Some of the measured barriers count from H₂ dissolved in the oxide, which could move that first error by 0.1 eV (6%) either way. Those are all in Si, SiGe, SiC or SiO₂, and no other material's, passivant's or step's energy was checked. r²SCAN's anharmonic X–H stretches were on average 2.6% from 12 measured ones, some of them on free surfaces. That failed our check, as it did no better between like cases than predicting no change. Against 10 measured levels of dangling bonds at Si and SiC under SiO₂, HSE06 was 0.58 eV off on average (28% of the gap). That failed our check, as it did no better between like cases than predicting no change. On Si its +1/0 levels were on average 0.31 eV too low (28%), and its 0/−1 levels 0.13 eV too high (12%). On SiC those of a C adatom over a second-layer C, which may not be the measured centre, were 2.01 eV too high (62%). Against 46 measured levels of main-group defects in bulk crystals, placed in the middle of such stacks' channels, HSE06 gave a value for 43, and was 0.13 eV off on average (7% of the gap). That missed our marks, but beat predicting no change between like cases. Against 24 measured levels of transition metals placed likewise, HSE06 was 0.18 eV off on average (13% of the gap). That passed our check. Against 9 measured levels in insulators, which are less surely assigned, HSE06 gave a value for 7, and was 0.54 eV off on average (8% of the insulator's calculated gap), mostly too low. That missed our marks, but beat predicting no change between like cases. Against 36 measured valence offsets at insulators, HSE06 was 0.73 eV off on average (36% of their size), mostly too low. That missed our marks, but beat predicting no change between like cases. HSE06's isotropic hyperfine couplings were a median of 22% from 9 measured ones. That missed our marks, but beat predicting no change between like cases."], "members": [{"member": "2 N in place of 2 O beside it", "note": "In HSE06 these two charges are never the lowest together. Bare: In r²SCAN charge +2 lies 0.89 eV lower, by its relaxation alone, once the defect has moved to a site nearby, which isn't counted here. With the passivant: In HSE06's charge +6 and +5 every held start rebonded, so that the defect left the site at which it was made, or spread into the glass. A level to a charge that stayed includes that rearrangement, which needn't be undone when the carrier returns. With the passivant: In r²SCAN charge +4 lies 1.67 eV lower, by its relaxation alone, once the defect has moved to a site nearby, which isn't counted here. With the passivant: In r²SCAN charge +3 lies 0.74 eV lower, by its relaxation alone, once the defect has moved to a site nearby, which isn't counted here. With the passivant: In charge +1 the atoms ended in different forms in HSE06 and r²SCAN, so part of their difference is one of structure. With the passivant: In HSE06 the far atoms' potential fits the model of charge +6 and +5 poorly, so its correction is less sure.", "HSE06": 0.53, "HISS": 1.12, "TASK": -0.44, "r²SCAN": -0.35}, {"member": "N", "note": "In HSE06 these two charges are never the lowest together. In HSE06's charge +5 the passivant has left the vacancy's neighbours, and bonds only to O90 and O126. The vacancy has itself moved or spread, so that charge's energies and levels include a rearrangement, which the bare defect's may lack. In HSE06's charge +4 and +3 the passivated vacancy has moved or spread, by the test that the bare one has. Such a charge's energies and levels include that rearrangement. Bare: In r²SCAN charge +2 lies 0.88 eV lower, by its relaxation alone, once the defect has moved to a site nearby, which isn't counted here. With the passivant: In HSE06 these atoms have left their sites in the clean stack, by up to 3.5 Å: in charge +5, In38, O57, O61, O79, O96 and O239; in charge +4 and +3, N251, In38, O57, O61, O79, O96 and O239; in charge +2, O57, O61, O96 and O239; in charge +1, O61, O96 and O239. The energies and levels of such a charge include that rearrangement. With the passivant: In charge +3 the atoms ended in different forms in HSE06 and r²SCAN, so part of their difference is one of structure. With the passivant: In HSE06's charge +5, +4, +3, +2 and +1 the stack has rebonded well beyond the defect, and an atom over 5 Å away has moved by over 1 Å. Its energy and levels include that rearrangement. With the passivant: In HSE06 the far atoms' potential fits the model of charge +5, +4 and +3 poorly, so its correction is less sure.", "HSE06": 3.15, "HISS": 3.58, "TASK": 2.4, "r²SCAN": 2.26}, {"member": "NH", "note": "In HSE06 these two charges are never the lowest together. In HSE06's charge +6 the group has come apart, as H252 has left it. In HSE06's charge +5 the group has come apart, as H252 has left it. In HSE06's charge +4 the group has come apart, as H252 has left it. Bare: In r²SCAN charge +2 lies 0.89 eV lower, by its relaxation alone, once the defect has moved to a site nearby, which isn't counted here. With the passivant: In r²SCAN charge +3 lies 0.42 eV lower, by its relaxation alone, once the defect has moved to a site nearby, which isn't counted here. With the passivant: In HSE06 these atoms have left their sites in the clean stack, by up to 2.6 Å: in charge +6, O57, O96, O122, O126 and O239; in charge +5 and +4, O57, O96, O115, O122, O126 and O239; in charge +3, In1 and O57. The energies and levels of such a charge include that rearrangement. With the passivant: In HSE06's charge +6, +5 and +4 the stack has rebonded well beyond the defect, and an atom over 5 Å away has moved by over 1 Å. Its energy and levels include that rearrangement. With the passivant: In HSE06 the far atoms' potential fits the model of charge +6 and +5 poorly, so its correction is less sure.", "HSE06": 1.39, "HISS": 1.8, "TASK": 0.86, "r²SCAN": 0.72}, {"member": "S", "note": "In HSE06 these two charges are never the lowest together. In HSE06's charge +6, +5 and +4 the passivated vacancy has moved or spread, by the test that the bare one has. Such a charge's energies and levels include that rearrangement. Bare: In r²SCAN charge +2 lies 0.89 eV lower, by its relaxation alone, once the defect has moved to a site nearby, which isn't counted here. With the passivant: In HSE06 these atoms have left their sites in the clean stack, by up to 2.8 Å: in charge +6, S251, O57, O97, O102 and O112; in charge +5 and +4, S251, In18, In44, O57, O97 and O112; in charge +3, In1. The energies and levels of such a charge include that rearrangement. With the passivant: In charge +5 the atoms ended in different forms in HSE06 and r²SCAN, so part of their difference is one of structure. With the passivant: In HSE06's charge +6, +5 and +4 the stack has rebonded well beyond the defect, and an atom over 5 Å away has moved by over 1 Å. Its energy and levels include that rearrangement. With the passivant: In HSE06 the far atoms' potential fits the model of charge +6 and +5 poorly, so its correction is less sure.", "HSE06": 0.82, "HISS": 1.19, "TASK": 0.07, "r²SCAN": 0.21}], "agreement": {"margin": 0.05, "HISS against HSE06": {"on_each_member's_sign": {"agree": 4, "disagree": 0}, "on_each_pair's_order": {"agree": 6, "disagree": 0}, "mean_difference": 0.45, "mean_absolute_difference_as_percent_of_the_mean_size": 30.6, "mean_absolute_difference_in_changes_between_members_as_percent_of_their_mean_size": 8.1}, "TASK against HSE06": {"on_each_member's_sign": {"agree": 3, "disagree": 1}, "on_each_pair's_order": {"agree": 6, "disagree": 0}, "mean_difference": -0.75, "mean_absolute_difference_as_percent_of_the_mean_size": 50.9, "mean_absolute_difference_in_changes_between_members_as_percent_of_their_mean_size": 15.7}, "r²SCAN against HSE06": {"on_each_member's_sign": {"agree": 3, "disagree": 1}, "on_each_pair's_order": {"agree": 6, "disagree": 0}, "mean_difference": -0.762, "mean_absolute_difference_as_percent_of_the_mean_size": 51.8, "mean_absolute_difference_in_changes_between_members_as_percent_of_their_mean_size": 12.5}}}, {"quantity": "the level +2/+1 with the passivant, in eV over the valence edge of amorphous In₂O₃", "methods_and_checks": ["Plane-wave PAW DFT, with waves that fade out about a cutoff of 510 eV and end at 561, the one k-point (¼, ¼, ¼) and 0.01 eV of Gaussian smearing. The meta-GGA r²SCAN and the screened hybrid HSE06 each relaxed all the atoms, at a fixed lattice. The learned potential PET-MAD proposed the forms. Each defect is in its lowest held charge, and a group such as OH is whole unless a note says otherwise. A layer's band edges are calculated apart, in the same functional on a k-mesh, and lined up by the potential at its inner atoms. They are the bulk material's, and lack a thin layer's confinement, though a monolayer's are those of the lone sheet. A crystal's have r²SCAN's shift from spin–orbit coupling, which nothing else has, and a glass's lie in the tails of its bands. Against 10 measured activation energies of H₂'s reaction with dangling bonds and of the H's loss, with zero-point terms, HSE06 was 0.35 eV off on average (16% of their size). That missed our marks, but beat predicting no change between like cases. The others' mean misses were: HISS 0.36 eV (17%), r²SCAN 0.39 eV (18%). At the Si and Ge of a channel, its barriers counted from H₂ in the gas were on average 0.33 eV too low (21%), and its energies to free an H atom 0.48 eV too high (18%). Some of the measured barriers count from H₂ dissolved in the oxide, which could move that first error by 0.1 eV (6%) either way. Those are all in Si, SiGe, SiC or SiO₂, and no other material's, passivant's or step's energy was checked. r²SCAN's anharmonic X–H stretches were on average 2.6% from 12 measured ones, some of them on free surfaces. That failed our check, as it did no better between like cases than predicting no change. Against 10 measured levels of dangling bonds at Si and SiC under SiO₂, HSE06 was 0.58 eV off on average (28% of the gap). That failed our check, as it did no better between like cases than predicting no change. On Si its +1/0 levels were on average 0.31 eV too low (28%), and its 0/−1 levels 0.13 eV too high (12%). On SiC those of a C adatom over a second-layer C, which may not be the measured centre, were 2.01 eV too high (62%). Against 46 measured levels of main-group defects in bulk crystals, placed in the middle of such stacks' channels, HSE06 gave a value for 43, and was 0.13 eV off on average (7% of the gap). That missed our marks, but beat predicting no change between like cases. Against 24 measured levels of transition metals placed likewise, HSE06 was 0.18 eV off on average (13% of the gap). That passed our check. Against 9 measured levels in insulators, which are less surely assigned, HSE06 gave a value for 7, and was 0.54 eV off on average (8% of the insulator's calculated gap), mostly too low. That missed our marks, but beat predicting no change between like cases. Against 36 measured valence offsets at insulators, HSE06 was 0.73 eV off on average (36% of their size), mostly too low. That missed our marks, but beat predicting no change between like cases. HSE06's isotropic hyperfine couplings were a median of 22% from 9 measured ones. That missed our marks, but beat predicting no change between like cases."], "members": [{"member": "2 N in place of 2 O beside it", "note": "In HSE06 these two charges are never the lowest together. Bare: In r²SCAN charge +2 lies 0.89 eV lower, by its relaxation alone, once the defect has moved to a site nearby, which isn't counted here. With the passivant: In HSE06's charge +6 and +5 every held start rebonded, so that the defect left the site at which it was made, or spread into the glass. A level to a charge that stayed includes that rearrangement, which needn't be undone when the carrier returns. With the passivant: In r²SCAN charge +4 lies 1.67 eV lower, by its relaxation alone, once the defect has moved to a site nearby, which isn't counted here. With the passivant: In r²SCAN charge +3 lies 0.74 eV lower, by its relaxation alone, once the defect has moved to a site nearby, which isn't counted here. With the passivant: In charge +1 the atoms ended in different forms in HSE06 and r²SCAN, so part of their difference is one of structure. With the passivant: In HSE06 the far atoms' potential fits the model of charge +6 and +5 poorly, so its correction is less sure.", "HSE06": 2.79, "HISS": 3.04, "TASK": 2.26, "r²SCAN": 1.91}, {"member": "N", "note": "In HSE06 these two charges are never the lowest together. In HSE06's charge +5 the passivant has left the vacancy's neighbours, and bonds only to O90 and O126. The vacancy has itself moved or spread, so that charge's energies and levels include a rearrangement, which the bare defect's may lack. In HSE06's charge +4 and +3 the passivated vacancy has moved or spread, by the test that the bare one has. Such a charge's energies and levels include that rearrangement. Bare: In r²SCAN charge +2 lies 0.88 eV lower, by its relaxation alone, once the defect has moved to a site nearby, which isn't counted here. With the passivant: In HSE06 these atoms have left their sites in the clean stack, by up to 3.5 Å: in charge +5, In38, O57, O61, O79, O96 and O239; in charge +4 and +3, N251, In38, O57, O61, O79, O96 and O239; in charge +2, O57, O61, O96 and O239; in charge +1, O61, O96 and O239. The energies and levels of such a charge include that rearrangement. With the passivant: In charge +3 the atoms ended in different forms in HSE06 and r²SCAN, so part of their difference is one of structure. With the passivant: In HSE06's charge +5, +4, +3, +2 and +1 the stack has rebonded well beyond the defect, and an atom over 5 Å away has moved by over 1 Å. Its energy and levels include that rearrangement. With the passivant: In HSE06 the far atoms' potential fits the model of charge +5, +4 and +3 poorly, so its correction is less sure."}, {"member": "NH", "note": "In HSE06 these two charges are never the lowest together. In HSE06's charge +6 the group has come apart, as H252 has left it. In HSE06's charge +5 the group has come apart, as H252 has left it. In HSE06's charge +4 the group has come apart, as H252 has left it. Bare: In r²SCAN charge +2 lies 0.89 eV lower, by its relaxation alone, once the defect has moved to a site nearby, which isn't counted here. With the passivant: In r²SCAN charge +3 lies 0.42 eV lower, by its relaxation alone, once the defect has moved to a site nearby, which isn't counted here. With the passivant: In HSE06 these atoms have left their sites in the clean stack, by up to 2.6 Å: in charge +6, O57, O96, O122, O126 and O239; in charge +5 and +4, O57, O96, O115, O122, O126 and O239; in charge +3, In1 and O57. The energies and levels of such a charge include that rearrangement. With the passivant: In HSE06's charge +6, +5 and +4 the stack has rebonded well beyond the defect, and an atom over 5 Å away has moved by over 1 Å. Its energy and levels include that rearrangement. With the passivant: In HSE06 the far atoms' potential fits the model of charge +6 and +5 poorly, so its correction is less sure.", "HSE06": 2.17, "HISS": 2.59, "r²SCAN": 1.12}, {"member": "S", "note": "In HSE06 these two charges are never the lowest together. In HSE06's charge +6, +5 and +4 the passivated vacancy has moved or spread, by the test that the bare one has. Such a charge's energies and levels include that rearrangement. Bare: In r²SCAN charge +2 lies 0.89 eV lower, by its relaxation alone, once the defect has moved to a site nearby, which isn't counted here. With the passivant: In HSE06 these atoms have left their sites in the clean stack, by up to 2.8 Å: in charge +6, S251, O57, O97, O102 and O112; in charge +5 and +4, S251, In18, In44, O57, O97 and O112; in charge +3, In1. The energies and levels of such a charge include that rearrangement. With the passivant: In charge +5 the atoms ended in different forms in HSE06 and r²SCAN, so part of their difference is one of structure. With the passivant: In HSE06's charge +6, +5 and +4 the stack has rebonded well beyond the defect, and an atom over 5 Å away has moved by over 1 Å. Its energy and levels include that rearrangement. With the passivant: In HSE06 the far atoms' potential fits the model of charge +6 and +5 poorly, so its correction is less sure.", "HSE06": 2.68, "HISS": 3.32, "TASK": 1.84, "r²SCAN": 1.68}]}, {"quantity": "the level +1/0 with the passivant, in eV over the valence edge of amorphous In₂O₃", "methods_and_checks": ["Plane-wave PAW DFT, with waves that fade out about a cutoff of 510 eV and end at 561, the one k-point (¼, ¼, ¼) and 0.01 eV of Gaussian smearing. The meta-GGA r²SCAN and the screened hybrid HSE06 each relaxed all the atoms, at a fixed lattice. The learned potential PET-MAD proposed the forms. Each defect is in its lowest held charge, and a group such as OH is whole unless a note says otherwise. A layer's band edges are calculated apart, in the same functional on a k-mesh, and lined up by the potential at its inner atoms. They are the bulk material's, and lack a thin layer's confinement, though a monolayer's are those of the lone sheet. A crystal's have r²SCAN's shift from spin–orbit coupling, which nothing else has, and a glass's lie in the tails of its bands. Against 10 measured activation energies of H₂'s reaction with dangling bonds and of the H's loss, with zero-point terms, HSE06 was 0.35 eV off on average (16% of their size). That missed our marks, but beat predicting no change between like cases. The others' mean misses were: HISS 0.36 eV (17%), r²SCAN 0.39 eV (18%). At the Si and Ge of a channel, its barriers counted from H₂ in the gas were on average 0.33 eV too low (21%), and its energies to free an H atom 0.48 eV too high (18%). Some of the measured barriers count from H₂ dissolved in the oxide, which could move that first error by 0.1 eV (6%) either way. Those are all in Si, SiGe, SiC or SiO₂, and no other material's, passivant's or step's energy was checked. r²SCAN's anharmonic X–H stretches were on average 2.6% from 12 measured ones, some of them on free surfaces. That failed our check, as it did no better between like cases than predicting no change. Against 10 measured levels of dangling bonds at Si and SiC under SiO₂, HSE06 was 0.58 eV off on average (28% of the gap). That failed our check, as it did no better between like cases than predicting no change. On Si its +1/0 levels were on average 0.31 eV too low (28%), and its 0/−1 levels 0.13 eV too high (12%). On SiC those of a C adatom over a second-layer C, which may not be the measured centre, were 2.01 eV too high (62%). Against 46 measured levels of main-group defects in bulk crystals, placed in the middle of such stacks' channels, HSE06 gave a value for 43, and was 0.13 eV off on average (7% of the gap). That missed our marks, but beat predicting no change between like cases. Against 24 measured levels of transition metals placed likewise, HSE06 was 0.18 eV off on average (13% of the gap). That passed our check. Against 9 measured levels in insulators, which are less surely assigned, HSE06 gave a value for 7, and was 0.54 eV off on average (8% of the insulator's calculated gap), mostly too low. That missed our marks, but beat predicting no change between like cases. Against 36 measured valence offsets at insulators, HSE06 was 0.73 eV off on average (36% of their size), mostly too low. That missed our marks, but beat predicting no change between like cases. HSE06's isotropic hyperfine couplings were a median of 22% from 9 measured ones. That missed our marks, but beat predicting no change between like cases."], "members": [{"member": "2 N in place of 2 O beside it", "note": "In HSE06 these two charges are never the lowest together. Bare: In r²SCAN charge +2 lies 0.89 eV lower, by its relaxation alone, once the defect has moved to a site nearby, which isn't counted here. With the passivant: In HSE06's charge +6 and +5 every held start rebonded, so that the defect left the site at which it was made, or spread into the glass. A level to a charge that stayed includes that rearrangement, which needn't be undone when the carrier returns. With the passivant: In r²SCAN charge +4 lies 1.67 eV lower, by its relaxation alone, once the defect has moved to a site nearby, which isn't counted here. With the passivant: In r²SCAN charge +3 lies 0.74 eV lower, by its relaxation alone, once the defect has moved to a site nearby, which isn't counted here. With the passivant: In charge +1 the atoms ended in different forms in HSE06 and r²SCAN, so part of their difference is one of structure. With the passivant: In HSE06 the far atoms' potential fits the model of charge +6 and +5 poorly, so its correction is less sure.", "HSE06": 1.64, "HISS": 2.34, "TASK": 0.76, "r²SCAN": 0.92}, {"member": "N", "note": "In HSE06 these two charges are never the lowest together. In HSE06's charge +5 the passivant has left the vacancy's neighbours, and bonds only to O90 and O126. The vacancy has itself moved or spread, so that charge's energies and levels include a rearrangement, which the bare defect's may lack. In HSE06's charge +4 and +3 the passivated vacancy has moved or spread, by the test that the bare one has. Such a charge's energies and levels include that rearrangement. Bare: In r²SCAN charge +2 lies 0.88 eV lower, by its relaxation alone, once the defect has moved to a site nearby, which isn't counted here. With the passivant: In HSE06 these atoms have left their sites in the clean stack, by up to 3.5 Å: in charge +5, In38, O57, O61, O79, O96 and O239; in charge +4 and +3, N251, In38, O57, O61, O79, O96 and O239; in charge +2, O57, O61, O96 and O239; in charge +1, O61, O96 and O239. The energies and levels of such a charge include that rearrangement. With the passivant: In charge +3 the atoms ended in different forms in HSE06 and r²SCAN, so part of their difference is one of structure. With the passivant: In HSE06's charge +5, +4, +3, +2 and +1 the stack has rebonded well beyond the defect, and an atom over 5 Å away has moved by over 1 Å. Its energy and levels include that rearrangement. With the passivant: In HSE06 the far atoms' potential fits the model of charge +5, +4 and +3 poorly, so its correction is less sure."}, {"member": "NH", "note": "In HSE06 these two charges are never the lowest together. In HSE06's charge +6 the group has come apart, as H252 has left it. In HSE06's charge +5 the group has come apart, as H252 has left it. In HSE06's charge +4 the group has come apart, as H252 has left it. Bare: In r²SCAN charge +2 lies 0.89 eV lower, by its relaxation alone, once the defect has moved to a site nearby, which isn't counted here. With the passivant: In r²SCAN charge +3 lies 0.42 eV lower, by its relaxation alone, once the defect has moved to a site nearby, which isn't counted here. With the passivant: In HSE06 these atoms have left their sites in the clean stack, by up to 2.6 Å: in charge +6, O57, O96, O122, O126 and O239; in charge +5 and +4, O57, O96, O115, O122, O126 and O239; in charge +3, In1 and O57. The energies and levels of such a charge include that rearrangement. With the passivant: In HSE06's charge +6, +5 and +4 the stack has rebonded well beyond the defect, and an atom over 5 Å away has moved by over 1 Å. Its energy and levels include that rearrangement. With the passivant: In HSE06 the far atoms' potential fits the model of charge +6 and +5 poorly, so its correction is less sure.", "HSE06": 1.27, "HISS": 1.81, "TASK": 0.62, "r²SCAN": 0.65}, {"member": "S", "note": "In HSE06 these two charges are never the lowest together. In HSE06's charge +6, +5 and +4 the passivated vacancy has moved or spread, by the test that the bare one has. Such a charge's energies and levels include that rearrangement. Bare: In r²SCAN charge +2 lies 0.89 eV lower, by its relaxation alone, once the defect has moved to a site nearby, which isn't counted here. With the passivant: In HSE06 these atoms have left their sites in the clean stack, by up to 2.8 Å: in charge +6, S251, O57, O97, O102 and O112; in charge +5 and +4, S251, In18, In44, O57, O97 and O112; in charge +3, In1. The energies and levels of such a charge include that rearrangement. With the passivant: In charge +5 the atoms ended in different forms in HSE06 and r²SCAN, so part of their difference is one of structure. With the passivant: In HSE06's charge +6, +5 and +4 the stack has rebonded well beyond the defect, and an atom over 5 Å away has moved by over 1 Å. Its energy and levels include that rearrangement. With the passivant: In HSE06 the far atoms' potential fits the model of charge +6 and +5 poorly, so its correction is less sure.", "HISS": 1.72, "TASK": 0.39, "r²SCAN": 0.52}]}]}